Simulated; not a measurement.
{"formula": "SbSeI", "space_group": "Pnma", "property": "relaxed structure and ground state", "method": {"name": "r²SCAN+rVV10", "program": "dft", "spin_orbit_shift_from": {"band gap": "r²SCAN+rVV10+SOC", "formation energy": "r²SCAN+rVV10+SOC"}, "in_general": "The crystal is relaxed with density functional theory in a plane-wave PAW code, using r²SCAN+rVV10, with spin. That is r²SCAN, a meta-GGA functional, with the nonlocal rVV10 term for dispersion forces. DFT starts from a learned potential's guess (PET-MAD or PET-OMat) where that lies near the starting structure, and from the starting structure too where the guess goes far. A few collinear magnetic orders are tried wherever a moment survives, and the relaxation keeps the starting symmetry unless such an order lowers it. All this is at 0 K, for perfectly ordered crystals, without zero-point energy, spin–orbit coupling or a Hubbard U."}, "structure": {"cell": {"a": 8.835, "b": 4.141, "c": 10.497}, "sites": [["Sb", "4c", 0.1154, 0.25, 0.1293], ["Se", "4c", 0.3357, 0.25, 0.4537], ["I", "4c", 0.015, 0.25, 0.6741]], "relaxed_in": "r²SCAN+rVV10", "starting_structure": "a measured one from the Crystallography Open Database", "before_relaxation": {"space_group": "Pnma", "cell": {"a": 8.698, "b": 4.127, "c": 10.412}, "sites": [["Sb", "4c", 0.1183, 0.25, 0.1285], ["Se", "4c", 0.3346, 0.25, 0.4518], ["I", "4c", 0.0156, 0.25, 0.6735]]}}, "values": {"volume_Å3_per_atom": 32.0, "density_g_per_cm3": 5.67, "formation_energy_eV_per_atom": -0.366, "cohesive_energy_eV_per_atom": 2.68, "band_gap_eV": 1.62, "least_direct_gap_eV": 1.67, "formation_energy_with_spin_orbit_eV_per_atom": -0.353, "band_gap_with_spin_orbit_eV": 1.47, "magnetic_order": "none"}, "measured": ["Measured at an unlisted temperature: a = 8.698 Å, b = 4.127 Å and c = 10.412 Å (Ibanez et al., Journal of Solid State Chemistry, 1983; COD 1008204). The relaxed volume is 2.8% larger. In the measured cell, the relaxed fractional coordinates put every atom within 0.03 Å of its measured place."], "notes_on_the_results": {"notes": ["Relaxed SbSeI: space group Pnma, 12 atoms in the primitive cell, 32.00 Å³ per atom, 5.67 g/cm³", "Neighbours: Sb has 3 Se (1 at 2.62 and 2 at 2.81 Å) and 2 I at 3.14 Å. Se has 3 Sb (1 at 2.62 and 2 at 2.81 Å). I has 2 Sb at 3.14 Å (82° apart). The shortest Sb–Sb distance is 3.98 Å.", "The strongest bonds, judged by their lengths, form chains, and the shortest contact between those is Se–I at 3.66 Å.", "Formation energy: −0.366 eV per atom, from rhombohedral Sb (space group R-3m), trigonal Se (space group P3_121) and solid I₂ (space group Cmce).", "Magnetism: no moments survive from a start with parallel spins.", "Band gap (r²SCAN+rVV10): 1.62 eV, indirect, from a point near k = (0, 0, 0.43) to a point near k = (0.37, 0, 0.43). At their nearest, the two edges' k-points lie 0.26 Å⁻¹ apart. The least direct gap is 1.67 eV, at a point near k = (0.27, 0, 0.36). Here k is in the reciprocal axes of the conventional cell.", "Band gap in r²SCAN+rVV10, with spin–orbit coupling: 1.47 eV, against 1.62 eV without it. With it the least direct gap is 1.51 eV.", "In r²SCAN+rVV10 the coupling raises the formation energy by 0.013 eV per atom, to −0.353."]}, "run_times": {"this_calculation": ["r²SCAN+rVV10 single point, 2 runs (12 atoms): 19 s (16 k-points) and 1.7 min (36 k-points, spin-polarised) on 4 vCPUs (Intel Xeon).", "r²SCAN+rVV10 relaxation, 2 runs (12 atoms): 26 s (108 k-points, 4 steps) and 75 s (36 k-points, 11 steps) on 16 vCPUs.", "r²SCAN+rVV10 single point with band energies, 4 runs (12 atoms, 36 k-points): from 8 s (bands at 31 k-points) to 20 s (bands at 48 k-points) on 16 vCPUs, summing to 48 s.", "r²SCAN+rVV10 single point with band energies, 2 runs (12 atoms, 36 k-points, bands at 10 k-points): 28 to 34 s each on 4 vCPUs (Intel Xeon).", "r²SCAN+rVV10+SOC single point with band energies, 2 runs (12 atoms, 16 k-points): 47 s (bands at 16 k-points) and 19 min (with a search for the band edges over many further k-points) on 16 vCPUs.", "Together these used 6.2 vCPU-hours."]}}